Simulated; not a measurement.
{"material": "amorphous BeSiO₃ on GaN", "family": "amorphous insulators on GaN and silicon carbide", "design": {"channel": "GaN", "host": "Si", "guest": "Be", "share": 0.5, "nitrogen": 0}, "what": "one cell of amorphous BeSiO₃", "formula": "Be26O78Si26", "method": "Quenched from the melt with the learned potential PET-MAD, which also gave the vibrations, and relaxed with its cell in r²SCAN (our DFT code). The gap with vibrations is from one snapshot, so its difference from the gap at rest is noisy. A gap is at Γ. It passes over one filled level for every 20 anions, and up to as many empty ones that are spread over fewer than ten atoms. The optical permittivity is from r²SCAN in VASP.", "check_against_measurements": {"summary": "Barriers for holes were compared with 18 photoemission values from three groups, mostly of simple oxides on GaN. A change of insulator within one group's values was 0.63 eV off, against 1.03 eV for predicting no change, but among the metal oxides alone it was hardly better than predicting no change. Barriers for electrons failed the same check (1.6 eV off, no better than no change), and oxynitrides, the interface's own dipole and the other properties are unchecked.", "properties": {"barrier for holes": {"bar": "missed, with an error in a change of 0.63 eV, where 0.5 was allowed and predicting no change gives 1.03", "least_change_taken_as_resolved": "0.65 eV"}}, "failed": {"barrier for electrons": "an error in a change of 1.63 eV, against a bar of 0.50 and 1.60 for predicting no change"}}, "known_limit": "Against 12 measured cases on GaN and SiC, ten of this method's conduction edges were within about 0.8 eV, as often high as low. MgO's was about 3 eV too low, and that of an oxide of Al and Ti 1.5 eV too high. So a change in the barrier for electrons between insulators was no better than predicting none.", "caveats": ["By our own rule, a cell is partly crystallised if its cations' strongest Bragg peak is over half a perfect crystal's. Glassy ones have 0.15 to 0.4 of it, and some lie between.", "The hybrid's gaps of these glasses can miss those of real films by about 2 eV either way. Silica's is 9.9 eV against a measured 8.9 (Afanas'ev and Stesmans, 2000), and MgO's barriers on GaN are 2.3 eV for holes and 0.1 for electrons, against a measured 1.2 and 2.8 (Supardan and colleagues, 2019)."], "quench_ps": 14.1, "partly_crystallised": false, "density_g_cm3": 2.207, "optical_permittivity_zz": 2.25, "gap_ev": {"r2scan": 5.717, "hse06": 6.848, "dielectric_dependent_pbe0": 9.578, "dielectric_dependent_pbe0_with_vibrations": 9.202}, "cations": {"Be": {"anions_around": 3.346, "median_bond_angstrom": 1.585}, "Si": {"anions_around": 4.038, "median_bond_angstrom": 1.621}}, "largest_force_left_ev_angstrom": 0.06, "structure_from_learned_potential": {"lattice_angstrom": [[11.861, 0.0, 0.0], [0.0, 11.861, 0.0], [0.0, 0.0, 11.861]], "sites_fractional": [["Si", 0.5149, 0.7709, 0.2643], ["O", 0.6162, 0.5708, 0.0875], ["O", 0.8757, 0.2162, 0.6863], ["Be", 0.1232, 0.3393, 0.5998], ["Si", 0.7811, 0.056, 0.4199], ["Be", 0.8509, 0.6005, 0.2243], ["O", 0.0081, 0.3074, 0.5366], ["O", 0.9281, 0.088, 0.1951], ["Si", 0.8371, 0.4391, 0.9284], ["O", 0.7331, 0.5406, 0.4685], ["O", 0.8787, 0.1516, 0.4537], ["Be", 0.2836, 0.9375, 0.8063], ["O", 0.2326, 0.8221, 0.7421], ["O", 0.1357, 0.7716, 0.0888], ["Si", 0.7634, 0.9814, 0.9006], ["O", 0.4609, 0.0606, 0.2186], ["O", 0.4018, 0.8483, 0.2314], ["O", 0.0528, 0.9712, 0.0527], ["Be", 0.3896, 0.0684, 0.3302], ["O", 0.7638, 0.4161, 0.0395], ["O", 0.5664, 0.6986, 0.9149], ["O", 0.8386, 0.7046, 0.3264], ["Si", 0.5055, 0.9875, 0.9032], ["O", 0.8817, 0.6903, 0.7243], ["O", 0.6262, 0.3667, 0.1879], ["Si", 0.9306, 0.9807, 0.1121], ["O", 0.9218, 0.4676, 0.6766], ["Be", 0.2259, 0.7742, 0.865], ["O", 0.9681, 0.4242, 0.9643], ["O", 0.7633, 0.107, 0.8431], ["Be", 0.4171, 0.6783, 0.6297], ["O", 0.7794, 0.3423, 0.8452], ["Be", 0.3946, 0.9485, 0.142], ["Si", 0.5252, 0.4826, 0.6858], ["Si", 0.1801, 0.5753, 0.5718], ["Si", 0.8624, 0.6711, 0.9888], ["O", 0.8285, 0.2753, 0.2351], ["Si", 0.5024, 0.1894, 0.7502], ["Be", 0.4832, 0.8819, 0.6752], ["O", 0.4793, 0.1075, 0.4144], ["Si", 0.7986, 0.6582, 0.4636], ["Be", 0.1205, 0.8463, 0.6724], ["Be", 0.8012, 0.1971, 0.5761], ["O", 0.302, 0.6501, 0.1429], ["Si", 0.4201, 0.3578, 0.0213], ["O", 0.8382, 0.9331, 0.3985], ["O", 0.1716, 0.8295, 0.5466], ["O", 0.0223, 0.8154, 0.3799], ["Be", 0.3999, 0.5671, 0.1725], ["O", 0.8334, 0.9858, 0.0172], ["O", 0.6893, 0.0779, 0.3251], ["O", 0.6746, 0.3476, 0.3845], ["O", 0.578, 0.775, 0.142], ["Si", 0.1684, 0.8993, 0.0527], ["O", 0.0999, 0.1055, 0.4818], ["Be", 0.5733, 0.6232, 0.8134], ["Si", 0.2586, 0.159, 0.6858], ["Be", 0.9972, 0.2929, 0.9881], ["Si", 0.1969, 0.6516, 0.052], ["Be", 0.2795, 0.7811, 0.622], ["Be", 0.0083, 0.5113, 0.0597], ["Be", 0.265, 0.9138, 0.2798], ["O", 0.0204, 0.2756, 0.1093], ["O", 0.1475, 0.6318, 0.4483], ["O", 0.9477, 0.7531, 0.9219], ["Be", 0.5641, 0.0868, 0.3167], ["O", 0.3702, 0.2302, 0.7404], ["O", 0.7273, 0.7557, 0.5173], ["O", 0.4206, 0.2346, 0.0747], ["O", 0.4016, 0.4415, 0.7081], ["O", 0.5735, 0.8181, 0.374], ["Si", 0.6922, 0.4154, 0.5], ["O", 0.6332, 0.945, 0.9238], ["O", 0.2771, 0.0173, 0.3599], ["O", 0.5845, 0.2927, 0.7552], ["O", 0.7536, 0.7393, 0.0298], ["Be", 0.4484, 0.1181, 0.0982], ["Be", 0.3239, 0.726, 0.2493], ["Si", 0.14, 0.7656, 0.4268], ["O", 0.7802, 0.3333, 0.5635], ["O", 0.8013, 0.4928, 0.2604], ["O", 0.5207, 0.1155, 0.6347], ["O", 0.3411, 0.3711, 0.915], ["Si", 0.0112, 0.2002, 0.4501], ["O", 0.6116, 0.4951, 0.7968], ["O", 0.5769, 0.4336, 0.5701], ["Be", 0.6229, 0.8252, 0.4963], ["O", 0.1855, 0.4438, 0.5674], ["Si", 0.8473, 0.2133, 0.8185], ["O", 0.9512, 0.2137, 0.9012], ["O", 0.0843, 0.6223, 0.661], ["Si", 0.7394, 0.3724, 0.2666], ["O", 0.4421, 0.999, 0.0252], ["O", 0.2317, 0.7921, 0.3269], ["O", 0.2552, 0.9523, 0.1472], ["Si", 0.9529, 0.2231, 0.211], ["O", 0.5868, 0.9096, 0.5984], ["Si", 0.6229, 0.6987, 0.0374], ["O", 0.9137, 0.6069, 0.1019], ["O", 0.1651, 0.2526, 0.6837], ["Be", 0.9033, 0.3513, 0.6195], ["O", 0.8115, 0.8886, 0.8135], ["O", 0.9193, 0.6336, 0.5197], ["Be", 0.4357, 0.1211, 0.5319], ["O", 0.4456, 0.6506, 0.2765], ["O", 0.125, 0.5423, 0.0774], ["O", 0.4377, 0.9209, 0.8023], ["O", 0.2942, 0.642, 0.6092], ["O", 0.9066, 0.871, 0.1937], ["O", 0.2444, 0.047, 0.7554], ["O", 0.8215, 0.5713, 0.9015], ["O", 0.5607, 0.3763, 0.9728], ["O", 0.0296, 0.242, 0.3225], ["Be", 0.6308, 0.3714, 0.845], ["Be", 0.6179, 0.0313, 0.5961], ["O", 0.2356, 0.6651, 0.9233], ["Si", 0.6339, 0.4372, 0.0739], ["Be", 0.2203, 0.0747, 0.4627], ["O", 0.4067, 0.8045, 0.6111], ["Be", 0.3508, 0.3613, 0.7903], ["O", 0.5161, 0.117, 0.8626], ["O", 0.5183, 0.6251, 0.6869], ["O", 0.7246, 0.083, 0.5468], ["Si", 0.9165, 0.8029, 0.7936], ["O", 0.0153, 0.8684, 0.7333], ["O", 0.2315, 0.8932, 0.9304], ["Si", 0.9492, 0.5967, 0.6498], ["O", 0.4174, 0.4561, 0.1148], ["Si", 0.9009, 0.8361, 0.3244], ["O", 0.3073, 0.1242, 0.5562]]}, "structure_after_r2scan": {"lattice_angstrom": [[11.937, -0.012, 0.164], [-0.012, 11.85, -0.44], [0.164, -0.44, 11.786]], "sites_fractional": [["Si", 0.5112, 0.7906, 0.2581], ["O", 0.5702, 0.5883, 0.0948], ["O", 0.8484, 0.1798, 0.6992], ["Be", 0.1227, 0.3453, 0.6103], ["Si", 0.7766, 0.0552, 0.4173], ["Be", 0.8619, 0.5992, 0.2242], ["O", 0.0051, 0.3045, 0.5558], ["O", 0.9334, 0.0814, 0.2275], ["Si", 0.8346, 0.4435, 0.9478], ["O", 0.7619, 0.5244, 0.4785], ["O", 0.8769, 0.1473, 0.4576], ["Be", 0.1704, 0.9388, 0.7961], ["O", 0.2373, 0.8191, 0.7307], ["O", 0.1504, 0.7671, 0.0808], ["Si", 0.7666, 0.9977, 0.9307], ["O", 0.4605, 0.0645, 0.2136], ["O", 0.3948, 0.8536, 0.2196], ["O", 0.0454, 0.9633, 0.0647], ["Be", 0.3897, 0.0718, 0.3275], ["O", 0.7323, 0.4743, 0.0336], ["O", 0.5786, 0.6979, 0.9123], ["O", 0.84, 0.6998, 0.3285], ["Si", 0.5169, 0.9715, 0.9], ["O", 0.8861, 0.7176, 0.7405], ["O", 0.6339, 0.3805, 0.1894], ["Si", 0.9276, 0.9754, 0.1337], ["O", 0.924, 0.4988, 0.6573], ["Be", 0.2607, 0.7893, 0.8542], ["O", 0.9502, 0.4088, 0.0087], ["O", 0.759, 0.1262, 0.896], ["Be", 0.4159, 0.6681, 0.6232], ["O", 0.7824, 0.3435, 0.8593], ["Be", 0.3886, 0.9492, 0.1321], ["Si", 0.5194, 0.4674, 0.6828], ["Si", 0.1755, 0.5833, 0.5572], ["Si", 0.8778, 0.6723, 0.9978], ["O", 0.8311, 0.2719, 0.2017], ["Si", 0.4972, 0.1748, 0.7568], ["Be", 0.4992, 0.8668, 0.6716], ["O", 0.4774, 0.1078, 0.4147], ["Si", 0.7886, 0.6541, 0.4595], ["Be", 0.1205, 0.7961, 0.6695], ["Be", 0.7951, 0.1933, 0.5875], ["O", 0.3169, 0.6395, 0.1245], ["Si", 0.4244, 0.3462, 0.0158], ["O", 0.8289, 0.9264, 0.4086], ["O", 0.1772, 0.825, 0.5392], ["O", 0.0229, 0.8154, 0.3806], ["Be", 0.4324, 0.5778, 0.1533], ["O", 0.8262, 0.9912, 0.0508], ["O", 0.6916, 0.0723, 0.3183], ["O", 0.7011, 0.3376, 0.3783], ["O", 0.5825, 0.7963, 0.1388], ["Si", 0.1635, 0.898, 0.0516], ["O", 0.0994, 0.1152, 0.468], ["Be", 0.5668, 0.6159, 0.8114], ["Si", 0.2472, 0.1576, 0.6939], ["Be", 0.9951, 0.2801, 0.9989], ["Si", 0.2186, 0.6522, 0.0293], ["Be", 0.2912, 0.7893, 0.6079], ["Be", 0.0188, 0.5172, 0.0551], ["Be", 0.2678, 0.9111, 0.2723], ["O", 0.0342, 0.238, 0.1075], ["O", 0.1411, 0.6285, 0.4335], ["O", 0.9494, 0.7715, 0.9428], ["Be", 0.5656, 0.081, 0.3158], ["O", 0.3627, 0.2093, 0.7618], ["O", 0.6817, 0.7252, 0.4908], ["O", 0.4168, 0.2248, 0.062], ["O", 0.4, 0.4137, 0.6996], ["O", 0.5632, 0.853, 0.3666], ["Si", 0.7037, 0.4055, 0.5007], ["O", 0.6425, 0.9451, 0.9411], ["O", 0.2795, 0.0167, 0.3578], ["O", 0.5811, 0.2776, 0.7584], ["O", 0.7566, 0.7165, 0.0409], ["Be", 0.4482, 0.1121, 0.0925], ["Be", 0.3271, 0.7226, 0.2357], ["Si", 0.141, 0.7638, 0.4165], ["O", 0.7858, 0.3323, 0.5754], ["O", 0.8178, 0.49, 0.2571], ["O", 0.5078, 0.1036, 0.6333], ["O", 0.344, 0.3774, 0.9191], ["Si", 0.004, 0.2035, 0.452], ["O", 0.6041, 0.4859, 0.7938], ["O", 0.5829, 0.4243, 0.5639], ["Be", 0.6077, 0.8267, 0.4841], ["O", 0.1636, 0.4542, 0.5673], ["Si", 0.8442, 0.2099, 0.8309], ["O", 0.9609, 0.2173, 0.8909], ["O", 0.0813, 0.6592, 0.6471], ["Si", 0.7507, 0.3727, 0.2553], ["O", 0.4403, 0.9899, 0.0179], ["O", 0.23, 0.7878, 0.3139], ["O", 0.2517, 0.9551, 0.1426], ["Si", 0.9554, 0.2172, 0.2133], ["O", 0.5967, 0.9074, 0.5948], ["Si", 0.6223, 0.703, 0.0384], ["O", 0.9321, 0.6169, 0.1096], ["O", 0.1817, 0.2745, 0.6922], ["Be", 0.9052, 0.3822, 0.6024], ["O", 0.838, 0.922, 0.8344], ["O", 0.903, 0.6761, 0.5278], ["Be", 0.4277, 0.1137, 0.5334], ["O", 0.4484, 0.6676, 0.2706], ["O", 0.1355, 0.5464, 0.0294], ["O", 0.4733, 0.8876, 0.7996], ["O", 0.2938, 0.6393, 0.5912], ["O", 0.9057, 0.8622, 0.202], ["O", 0.1967, 0.0531, 0.7515], ["O", 0.8704, 0.5654, 0.9019], ["O", 0.5626, 0.3658, 0.9703], ["O", 0.0101, 0.2635, 0.333], ["Be", 0.6291, 0.3659, 0.8452], ["Be", 0.6121, 0.0308, 0.5914], ["O", 0.2743, 0.6809, 0.9093], ["Si", 0.6027, 0.4499, 0.0825], ["Be", 0.2178, 0.0755, 0.462], ["O", 0.4208, 0.7924, 0.5975], ["Be", 0.3435, 0.3493, 0.7913], ["O", 0.5222, 0.0985, 0.8581], ["O", 0.5036, 0.6094, 0.6906], ["O", 0.7106, 0.091, 0.5399], ["Si", 0.9312, 0.8247, 0.8192], ["O", 0.0441, 0.8711, 0.7594], ["O", 0.209, 0.9013, 0.9208], ["Si", 0.9432, 0.629, 0.6462], ["O", 0.4447, 0.4444, 0.1206], ["Si", 0.9001, 0.8311, 0.332], ["O", 0.2994, 0.1172, 0.5628]]}, "run_times": ["r²SCAN and HSE06 on the channel's crystal in our DFT code (4 atoms): 11 s on 16 vCPUs (Intel Xeon).", "melt, quench and vibrations of the glass with PET-MAD, 6 runs (130 atoms): 3,384 to 3,526 s each on 4 vCPUs (AMD EPYC).", "r²SCAN relaxation of the glass in our DFT code, 6 runs (130 atoms): 120 to 765 s each on 16 vCPUs (AMD EPYC, Intel Xeon).", "levels of the glass in our DFT code, once with HSE06 and twice with dielectric-dependent PBE0, 6 runs (130 atoms): 273 to 659 s each on 16 vCPUs (AMD EPYC, Intel Xeon).", "melt and quench of the insulator on the channel with PET-MAD, 10 runs (312 atoms): 750 to 2,808 s each on 16 vCPUs (AMD EPYC, Intel Xeon).", "r²SCAN relaxation of the stack in our DFT code, 10 runs (402 atoms): 304 to 641 s each on 16 vCPUs (AMD EPYC, Intel Xeon)."]}